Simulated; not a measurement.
{"formula": "Bi12SiO20", "space_group": "I23", "property": "point defect", "of": {"defect": "interstitial H"}, "method": {"name": "r²SCAN supercell at one k-point, searched from several starting structures in PBEsol, corrected for its size, and set against HSE06's band edges", "program": "VASP 6.6.1, with our DFT code for the band edges and the permittivity, and pydefect 0.10.1 for the correction", "known_error": "Hydrogen's levels were 0.07 eV from measured ones on average in eight semiconductors, though in wide gaps it came out deep where a shallow state is also seen; formation energies were 0.5 eV off for Schottky and Frenkel pairs, nearly all in halides, and a like calculation of neutral oxygen vacancies was 0.8 eV off."}, "notes": ["Charges from +1 to −1 were calculated, in a supercell of 66 atoms whose images lie 10.1 Å apart. There, at one mean-value k-point, away from Γ, VASP relaxed nine defect structures with PBEsol, and then, with r²SCAN, the best at each charge that the defect held. A relaxation stops, often at its first step in the second functional, once it is predicted to gain under 4 meV more in the first or 8 meV in the second, and that gain is counted. One that runs out of steps may have up to 50 meV left. The size correction (after Kumagai and Oba) uses a static permittivity of 42.", "Only its likeliest places were calculated, so a lower one may have been missed. Only the nearest neighbours are listed, so longer bonds may be left out. In such a compound of Bi, HSE06's gap may be too wide as well as too narrow, and the levels' depths err with it. The edges' error also passes into the formation energies of charged states, and of those with a shallow or localised carrier.", "The remaining notes are on the crystal's structure and ground state.", "With spin–orbit coupling a gap in r²SCAN is usually too narrow, so it needn't be nearer the real one than the gap without."], "caution": "The crystal's structure or ground state is in some doubt; see the notes after the results.", "values": {"host_band_gap_eV": 3.61, "stable_charges": [1, -1], "transition_levels": [{"charges": "+1/-1", "above_valence_band_eV": 2.82, "below_conduction_band_eV": 0.79}], "formation_energy_with_fermi_level_at_valence_band_top_eV": {"+1": -1.47, "-1": 4.17}, "formation_energy_with_fermi_level_in_mid_gap_eV": 0.33, "growth_for_these_energies": {"favours_the_defect": "most", "chemical_potentials_from_elements_at_0_K_eV": {"H": -0.71}, "in_equilibrium_with": ["H₂ gas at 1000 K and 1 bar"]}}, "structure": {"cell": {"a": 10.147}, "sites": [["Bi", "24f", 0.0162, 0.1759, 0.3178], ["Si", "2a", 0, 0, 0], ["O", "8c", 0.1972, 0.1972, 0.1972], ["O", "8c", 0.4061, 0.4061, 0.4061], ["O", "24f", 0.0136, 0.3667, 0.7503]], "relaxed_in": "r²SCAN", "starting_structure": "a measured one from the Crystallography Open Database"}, "ground_state": {"method": "r²SCAN", "program": "our DFT code", "energy_above_hull_meV_per_atom": 0, "magnetic_order": "none"}, "notes_on_the_results": {"notes": ["Aligned by the mean electrostatic potential, HSE06's valence-band top lies 0.53 eV below r²SCAN's, and its conduction-band bottom 0.20 eV above r²SCAN's, whose gap is 2.88 eV with the supercell's settings. These values leave out spin–orbit coupling, which narrows the ground state's gap by 0.35 eV. Unless it is said below, a deep level stays put while those edges move, so its depth changes by that edge's shift.", "The level (+1/−1) takes more than one electron at once (negative U), and there the charge 0 lies 0.78 eV higher by a hydrogen-like estimate.", "At a charge of +1, it has 1 O at 0.97 Å. At a charge of −1, it has 4 Bi at 2.46 to 2.49 Å and 8 O at 2.87 to 2.92 Å.", "H₂ is taken as no richer than at 1000 K and 1 bar, and all else is at 0 K. Steam and hydrogen's other gaseous compounds are counted only as solids at 0 K, so in a crystal that hydrogen reduces easily the true formation energy is higher. With the Fermi level less than 1.47 eV above the valence-band top its energy is below zero, so it would form until it had pushed the Fermi level back.", "The remaining notes are on the crystal's structure and ground state.", "The ground state's band edges weren't searched for again with spin–orbit coupling, so its gap with that may be too wide.", "Without spin–orbit coupling, a wide gap in r²SCAN of an oxide of Bi is typically within about 10% of the measured edge of absorption."]}, "run_times": {"this_property": ["Our DFT code, r²SCAN single point (33 atoms, 5×5×5 k-mesh): 23 s on 16 vCPUs (AMD EPYC).", "Our DFT code, HSE06 single point with band energies (33 atoms, 3×3×3 k-mesh, bands at 2 k-points): 2.2 min on 16 vCPUs (AMD EPYC).", "Our DFT code, r²SCAN single point with band energies (33 atoms, 32 k-points, bands at 4 k-points): 27 s on 4 vCPUs (AMD EPYC).", "Our DFT code, r²SCAN DFPT Γ-point phonons, permittivity and Born charges with their ground state (33 atoms, 3×3×3 k-mesh, further k-points of its own for the field's response): 2.7 min on 16 vCPUs (AMD EPYC).", "pydefect, finite-size charge corrections, 12 runs: 2 to 3 s each on 4 vCPUs, summing to 27 s.", "Its runs, timed or not, include those on the perfect crystal, and any on an element, but not those behind its hull of competing phases."]}}